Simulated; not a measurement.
{"material": "amorphous As₃₃Se₆₇", "nominal_atomic_percent": {"As": 33.0, "Se": 67.0}, "how_its_cells_were_made": "A learned potential (a NEP) cooled 6 melts of about 100 atoms (starting temperature 1200 K) at 0.7 K/ps, under 0.3 GPa, and another, PET-MAD, annealed them. VASP, in r²SCAN+rVV10 without spin, then relaxed each glass's atoms and volume at 0 K. The melts were cooled under a load, which was chosen to bring six trial glasses near their measured densities. So fast a quench leaves more disorder than a real glass has, and the composition may really crystallise or unmix.", "cell": "Number 6 of 6. One cell's values scatter about the glass's.", "atoms_in_the_cell": {"As": 34, "Se": 69}, "structure": {"method": "A learned potential's quench, last relaxed in r²SCAN+rVV10 by our DFT code.", "cubic_cell_side_angstrom": 14.375, "positions_angstrom": {"As": [[1.54, 2.73, 5.85], [1.0, 13.6, 13.04], [4.8, 14.29, 8.42], [9.55, 4.95, 12.41], [2.72, 5.76, 6.9], [11.61, 6.34, 0.64], [14.28, 6.45, 8.82], [5.14, 8.14, 4.81], [11.53, 13.29, 13.35], [9.06, 2.0, 14.01], [1.55, 8.63, 5.69], [7.47, 10.44, 3.39], [10.49, 10.52, 5.52], [10.17, 11.34, 10.51], [6.18, 1.84, 11.35], [9.71, 9.22, 13.32], [6.53, 7.45, 12.53], [9.39, 12.59, 0.16], [13.41, 2.25, 12.14], [3.11, 6.31, 2.52], [0.63, 12.42, 5.53], [13.06, 0.84, 5.14], [2.96, 8.37, 12.24], [4.52, 14.03, 0.69], [4.13, 8.31, 8.81], [9.97, 13.98, 7.23], [8.96, 4.4, 7.59], [5.38, 2.61, 4.79], [0.38, 6.63, 0.15], [10.85, 7.37, 8.34], [4.23, 10.87, 1.77], [13.07, 9.02, 3.44], [4.6, 3.08, 1.06], [12.81, 1.54, 1.25]], "Se": [[4.34, 9.66, 10.74], [6.83, 3.51, 8.26], [2.85, 2.11, 2.46], [1.25, 5.01, 5.12], [7.3, 1.21, 5.17], [14.25, 11.23, 7.45], [10.7, 1.12, 5.5], [2.3, 13.82, 6.62], [5.07, 6.03, 6.04], [0.06, 0.23, 11.11], [6.07, 13.98, 10.44], [3.56, 14.16, 12.73], [1.75, 9.82, 7.8], [2.72, 13.07, 8.83], [11.51, 5.99, 4.76], [1.67, 10.57, 4.29], [6.23, 9.06, 7.83], [0.29, 2.3, 14.2], [9.59, 13.71, 10.64], [2.73, 12.77, 1.78], [1.79, 8.07, 1.49], [13.76, 2.35, 6.89], [2.89, 3.51, 7.74], [13.27, 2.59, 3.41], [0.46, 5.7, 11.05], [6.16, 3.75, 2.77], [8.49, 4.26, 0.17], [8.01, 7.81, 0.0], [3.79, 2.04, 12.09], [5.33, 11.38, 3.92], [9.43, 2.88, 11.35], [4.85, 5.96, 9.31], [8.42, 1.19, 2.01], [8.61, 11.91, 4.98], [11.33, 12.0, 7.26], [6.15, 5.02, 12.69], [5.72, 11.99, 0.21], [6.86, 11.12, 8.73], [8.32, 10.72, 12.01], [10.15, 10.47, 0.97], [8.07, 5.01, 5.4], [4.12, 5.34, 11.46], [3.17, 4.98, 0.52], [12.04, 11.33, 12.02], [5.25, 7.41, 2.52], [4.72, 8.28, 13.87], [13.5, 5.6, 1.94], [4.26, 0.76, 3.76], [11.45, 8.0, 10.58], [7.37, 1.36, 7.58], [11.85, 4.71, 13.23], [1.35, 11.65, 11.67], [10.09, 13.91, 2.06], [13.8, 13.9, 2.08], [13.56, 8.22, 5.7], [0.71, 3.38, 10.77], [12.2, 5.34, 8.34], [8.69, 6.43, 8.85], [12.97, 8.23, 14.19], [7.55, 8.36, 4.69], [13.54, 8.62, 9.68], [12.1, 11.2, 3.85], [7.03, 0.82, 13.37], [6.12, 12.69, 7.14], [10.9, 7.92, 3.44], [9.93, 4.43, 4.08], [1.74, 10.15, 13.47], [11.16, 0.34, 9.2], [13.2, 12.27, 0.44]]}}, "density": {"method": "The volume that VASP's r²SCAN+rVV10 gave after the learned potential's quench.", "known_error": "It was about 4% under the measured density in 32 chalcogenide glasses and films.", "g_per_cm3": 4.47}, "thermal_conductivity": {"method": "Calculated by the harmonic theory of Allen and Feldman, in r²SCAN+rVV10 without spin, by our plane-wave PAW DFT code. That relaxed the cell's atoms again at its volume, to 0.003 eV/Å, and found its force constants by perturbation theory, at 300 eV and Γ. They were interpolated to 4×4×4 wavevectors, with the long-ranged forces of the Born charges. A mode's diffusivity sums its couplings to the others by the heat flux, and we gave that sum's delta function a Gaussian's standard deviation of 0.36 meV, which is four spacings of the lower half of the modes. The modes have Bose–Einstein statistics, and the structure is frozen at every temperature. Anharmonicity, the long free paths of sound waves, any electrons' heat and a film's interfaces are left out.", "known_error": "It usually reads low, and it failed its check on changes. For about 35 chalcogenide glasses and films at room temperature, it gave a median of about 0.75 of the measured value, and 0.6 to 1.15 for eight in ten. Most bulk selenides read about 0.7, as did Ge₂Sb₂Te₅, the best-measured film, while one laboratory's films and two Te-rich glasses mostly read high. It followed the changes among bulk Ge–Ga–Se glasses, but among like tellurides it did worse than assuming none. Other temperatures are unchecked, and many such glasses soften or crystallise below 600 K.", "at_300_k_w_per_m_k": 0.159, "along_x_y_and_z_at_300_k_w_per_m_k": [0.157, 0.174, 0.146], "by_temperature_w_per_m_k": {"100 K": 0.143, "150 K": 0.152, "200 K": 0.156, "250 K": 0.158, "300 K": 0.159, "400 K": 0.16, "500 K": 0.161, "600 K": 0.161}}, "dielectric_response": {"method": "Perturbation theory in r²SCAN+rVV10 by our DFT code, on one shifted k-point, with the ions' part from the harmonic modes at Γ. One soft mode can dominate that part in a cell.", "known_error": "These weren't checked against measurements, and defect levels in a quenched cell's gap can inflate them. In 99 chalcogenide cells the electronic constant was a median 6% above that of a method in VASP, and the static one 9%.", "electronic_dielectric_constant": 8.76, "static_dielectric_constant": 12.9, "mean_born_charges_e": {"As": 1.82, "Se": -0.9}}, "run_times": ["r²SCAN+rVV10 relaxation, perturbation theory with a field and Allen–Feldman sums in our DFT code (103 atoms): 1,145 s on 16 vCPUs (AMD EPYC)."]}